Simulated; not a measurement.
{"formula": "P", "space_group": "P-1", "property": "point defect", "of": {"defect": "C on P's site", "site": ["P", "2i", 0.0379, 0.1029, 0.3457]}, "method": {"name": "r²SCAN+rVV10 supercell at one k-point, searched from several starting structures in PBEsol, corrected for its size, and set against HSE06's band edges", "program": "VASP 6.6.1, with our DFT code for the band edges and the permittivity, and pydefect 0.10.1 for the correction", "known_error": "Twenty-four acceptors' levels were 0.26 eV from measured ones on average, and mostly too deep; formation energies were 0.5 eV off for Schottky and Frenkel pairs, nearly all in halides, and a like calculation of neutral oxygen vacancies was 0.8 eV off."}, "notes": ["The remaining notes are on the crystal's structure and ground state.", "The gap in r²SCAN+rVV10 is typically 20 to 30% too narrow, by our tests."], "caution": "Some of these results are doubtful; see the notes after them.", "values": {"host_band_gap_eV": 2.34, "stable_charges": [0, -1], "transition_levels": [{"charges": "0/-1", "above_valence_band_eV": 1.04, "below_conduction_band_eV": 1.3}], "formation_energy_with_fermi_level_at_valence_band_top_eV": {"+1": 2.27, "0": 1.83, "-1": 2.88}, "formation_energy_with_fermi_level_in_mid_gap_eV": 1.7, "growth_for_these_energies": {"favours_the_defect": "most", "chemical_potentials_from_elements_at_0_K_eV": {"C": 0.0, "P": 0.0}, "in_equilibrium_with": ["elemental C"]}, "unpaired_electrons": {"0": 1, "-1": 0}, "capture_of_a_carrier": {"charge_before": 0, "captures": "electron", "zero_phonon_line_eV": 1.3, "relaxation_energy_eV": 0.28, "mean_phonon_energy_meV": 47, "huang_rhys_factor": 5.8, "classical_barrier_to_nonradiative_capture_eV": 0.96, "emission_peak_if_radiative_eV": 1.03, "emission_width_at_300_K_eV": 0.32}}, "structure": {"cell": {"a": 7.134, "b": 11.684, "c": 12.376, "alpha": 105.01, "beta": 107.13, "gamma": 96.34}, "sites": [["P", "2i", 0.0042, 0.4296, 0.3366], ["P", "2i", 0.0362, 0.9495, 0.4209], ["P", "2i", 0.0379, 0.1029, 0.3457], ["P", "2i", 0.0369, 0.4732, 0.7955], ["P", "2i", 0.0467, 0.9887, 0.8463], ["P", "2i", 0.0822, 0.4172, 0.0656], ["P", "2i", 0.1193, 0.8342, 0.9082], ["P", "2i", 0.181, 0.2699, 0.1344], ["P", "2i", 0.2305, 0.6585, 0.3328], ["P", "2i", 0.2344, 0.8273, 0.6478], ["P", "2i", 0.2422, 0.7243, 0.7733], ["P", "2i", 0.2506, 0.1858, 0.6565], ["P", "2i", 0.2574, 0.7756, 0.2233], ["P", "2i", 0.2898, 0.3689, 0.3291], ["P", "2i", 0.2981, 0.2406, 0.8481], ["P", "2i", 0.3635, 0.0808, 0.9054], ["P", "2i", 0.3842, 0.6705, 0.089], ["P", "2i", 0.4038, 0.499, 0.129], ["P", "2i", 0.4627, 0.5449, 0.3249], ["P", "2i", 0.4889, 0.9737, 0.7723], ["P", "2i", 0.489, 0.0825, 0.65]], "relaxed_in": "r²SCAN+rVV10", "starting_structure": "a calculated one from the Materials Project"}, "ground_state": {"method": "r²SCAN+rVV10", "program": "our DFT code", "energy_above_hull_meV_per_atom": 0, "magnetic_order": "none"}, "notes_on_the_results": {"notes": ["Charges from +1 to −1 were calculated, in a supercell of 84 atoms whose images lie 12.4 Å apart. There, at one mean-value k-point, away from Γ, VASP relaxed ten defect structures with PBEsol, and then, with r²SCAN+rVV10, the best at each charge that the defect held. A relaxation stops, often at its first step in the second functional, once it is predicted to gain under 4 meV more in the first or 8 meV in the second, and that gain is counted. One that runs out of steps may have up to 50 meV left. The size correction (after Kumagai and Oba) uses a static permittivity of 6.2 to 10.4 by axis. Of three sites it is on the one that is lowest at a charge of −1, by 0.62 and 0.66 eV in PBEsol. Its other charges were started only there, and on another site its levels may differ. Of the 21 sites that P has, only three were calculated.", "Aligned by the mean electrostatic potential, HSE06's valence-band top lies 0.29 eV below r²SCAN+rVV10's, and its conduction-band bottom 0.22 eV above r²SCAN+rVV10's, whose gap is 1.84 eV with the supercell's settings. Unless it is said below, a deep level stays put while those edges move, so its depth changes by that edge's shift.", "No positive state was found to be stable in the gap (though the crossing (+1/0) lies only 0.44 eV inside the valence band).", "At a charge of −1, it has 3 P at 1.77 Å, where P had 3 P at 2.21 Å, and lies 0.5 Å off the site. At a charge of 0, with one unpaired electron and 50% of the atoms' spin on one C, it has 3 P at 1.79 Å, where P had 3 P at 2.21 Å, and lies 0.7 Å off the site.", "At a charge of 0 the defect can capture an electron from the conduction-band bottom, which frees 1.30 eV. The atoms then move, by 1.6 amu^½ Å in mass-weighted distance, and give 0.28 eV to phonons, so the emission peaks at 1.03 eV. By the forces that set off that motion, the phonons' mean energy is 47 meV, and so the Huang–Rhys factor is 5.8. That makes the band 0.27 eV wide at half its height in the cold, and 0.32 eV at 300 K. The two states' parabolas cross 0.96 eV up, which is the classical barrier to capture without light. Any error in HSE06's gap passes into these energies. Stiff modes rule the phonons' mean energy, so the Huang–Rhys factor is a lower bound. In our tests in GaN, this method's emission peaks were 0.15 to 0.9 eV too low.", "At a charge of +1, where it isn't stable, the last carriers may be the band's own, which only so small a cell holds near the defect. Only the nearest neighbours are listed, so longer bonds may be left out."]}, "run_times": {"this_property": ["Our DFT code, r²SCAN single point, 2 runs (42 atoms): 10 s (12 k-points) and 19 s (48 k-points) on 16 vCPUs (AMD EPYC).", "Our DFT code, r²SCAN single point with band energies, 4 runs (42 atoms, 12 k-points): from 16 s (bands at 15 k-points) to 51 s (bands at 74 k-points) on 16 vCPUs (AMD EPYC), summing to 2.4 min.", "Our DFT code, HSE06 single point with band energies (42 atoms, 6 k-points, bands at 8 k-points): 7.3 min on 32 vCPUs (AMD EPYC).", "Our DFT code, r²SCAN single point with band energies (42 atoms, 24 k-points, bands at 4 k-points): 14 s on 16 vCPUs (AMD EPYC).", "Our DFT code, r²SCAN DFPT Γ-point phonons, permittivity and Born charges with their ground state (42 atoms, 24 k-points, further k-points of its own for the field's response): 6.0 min on 16 vCPUs (AMD EPYC).", "pydefect, finite-size charge corrections, 11 runs: 2 to 4 s each on 4 vCPUs, summing to 33 s.", "Its runs, timed or not, include those on the perfect crystal, and any on an element, but not those behind its hull of competing phases."]}}